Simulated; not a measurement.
{"formula": "ZnAl4As4Se", "space_group": "R3m", "property": "orbital make-up of the electronic states", "method": {"name": "r²SCAN, with Löwdin's projections of the states", "program": "our DFT code", "known_error": "In our tests on 61 crystals, our DFT code and VASP agreed within 0.05 eV on a centre and 1 point on a share nine times in ten, but another choice of orbitals often changes a share by 10 to 60% of itself, and typically moves a centre by 0.1 eV, or by 0.3 for an early metal's d and 0.7 for a metal's p."}, "notes": ["Our DFT code projects the states on free atoms' orbitals, made orthogonal by Löwdin's method, and our own script averages over energy, so counts and shares are approximate.", "A shell's centre is the mean energy of the middle 80% of its filled states, over all its element's atoms, and its marks are the means around their 10% and 90% points. Its count includes its share of the bonds, so a formally empty shell has one too.", "In our tests against measurement (in arXiv:1505.05245 and arXiv:2007.11150), r²SCAN put the d states of Zn and Cd 1.6 to 3.2 eV too high.", "Energies are from the valence-band top, and states are counted down to −17 eV. A shell may have gaps between its marks, so its centre is a mean and needn't be a level. Weight in a distant band can pull a mark far out, and the centre too.", "The shares of the highest filled and the lowest empty state are means over any states that are degenerate with them. Those within 0.3 eV can differ, since a flatter band nearby can outweigh that state.", "The rest of the states lies in shells that aren't named, such as most elements' outer s, or in no orbital, as between the atoms. Most metals' empty p shells aren't projected on, so their neighbours' counts and shares take in part of that weight.", "These states are calculated without spin–orbit coupling, which would split Se 4p.", "The remaining notes are on the crystal's structure and ground state.", "The gap in r²SCAN is typically 20 to 30% too narrow, by our tests."], "structure": {"cell": {"a": 4.014, "c": 49.143}, "sites": [["Zn", "3a", 0, 0, 0], ["Al", "3a", 0, 0, 0.1985], ["Al", "3a", 0, 0, 0.3984], ["Al", "3a", 0, 0, 0.5984], ["Al", "3a", 0, 0, 0.7984], ["As", "3a", 0, 0, 0.0488], ["As", "3a", 0, 0, 0.2489], ["As", "3a", 0, 0, 0.4487], ["As", "3a", 0, 0, 0.8487], ["Se", "3a", 0, 0, 0.6476]], "relaxed_in": "r²SCAN", "starting_structure": "a calculated one, made by putting other elements into a structure from the Materials Project or the Crystallography Open Database and relaxing it with the learned potential PET-OMat"}, "values": {"filled_shells": {"Zn 3d": {"electrons_per_atom": 10.0, "centre_eV": -6.8, "lower_mark_eV": -7.0, "upper_mark_eV": -6.4}, "Al 3p": {"electrons_per_atom": 1.7, "centre_eV": null, "lower_mark_eV": null, "upper_mark_eV": -1.2}, "As 4s": {"electrons_per_atom": 1.4, "centre_eV": -10.74, "lower_mark_eV": -11.6, "upper_mark_eV": -7.4}, "As 4p": {"electrons_per_atom": 4.0, "centre_eV": -2.51, "lower_mark_eV": -5.2, "upper_mark_eV": -0.8}, "Se 4p": {"electrons_per_atom": 5.0, "centre_eV": -3.19, "lower_mark_eV": -5.8, "upper_mark_eV": -1.3}}, "shares_within_0.3_eV_of_the_valence_band_top_percent": {"As 4p": 80, "Al 3p": 11, "Se 4p": 5, "Zn 3d": 1, "the rest": 3}, "shares_within_0.3_eV_of_the_conduction_band_bottom_percent": {"Al 3p": 60, "As 4s": 17, "As 4p": 3, "Se 4p": 1, "the rest": 19}, "shares_of_the_highest_filled_state_percent": {"As 4p": 84, "Al 3p": 10, "Se 4p": 3, "Zn 3d": 1, "the rest": 2}, "shares_of_the_lowest_empty_state_percent": {"Al 3p": 63, "As 4s": 18, "Se 4p": 1, "As 4p": 1, "the rest": 17}}, "ground_state": {"method": "r²SCAN", "program": "our DFT code", "energy_above_hull_meV_per_atom": 4, "magnetic_order": "none"}, "notes_on_the_results": {"notes": ["Part of Al 3p lies far down, among the s bands, which pull its lower mark down to −11.1 eV, and can pull its centre too, which comes out at −4.51 eV, so neither is given as a value."]}, "run_times": {"this_property": ["Our DFT code, r²SCAN single point with density of states (10 atoms, 7×7×7 k-mesh, 16×16×16 k-mesh for the density of states): 81 s on 16 vCPUs (Intel Xeon)."]}}